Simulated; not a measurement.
{"property": "adsorption energy", "adsorbate": "HBr", "adsorbate_name": "hydrogen bromide", "adsorbate_formula": "HBr", "surface": "bare Ru(10-10)", "series": ["Adsorption of the hydrogen halides on bare Ru(10-10), changing the halogen"], "definition": "The energy of the slab with one adsorbate, less those of the relaxed clean slab and the free adsorbate, so that a negative one means binding. It has no zero-point, thermal or spin–orbit term.", "method": "Plane-wave PAW DFT, with a dipole correction and Gaussian smearing of 0.2 eV, extrapolated to none. r²SCAN+rVV10 relaxed the slabs at a cutoff of 570 eV with a Γ-centred 3×3 mesh. rev-vdW-DF2, vdW-DF2 and RPBE each relaxed the lowest structure and its references again, with no search of its own (so a looser form may be lower in it) and with the slab scaled to its own lattice, at 510 eV (570 for vdW-DF2). The free adsorbate is in a box, at Γ with 0.01 eV of smearing. The DFT code's cutoffs are the middle of a smooth edge, and its single points have its search for lower electronic states. The slab's runs have no spin, though r²SCAN+rVV10 would lower the clean one's free energy at this smearing by 0.22 eV by making it magnetic, which is probably an artefact.", "slab": "The slab was cut from the bulk crystal, with 8 atomic layers. The lowest 4 are held at the bulk's places. Its cell has 64 Ru, and one adsorbate on one side, which is 1.09 per nm².", "search": "The learned potential PET-MAD with D3 and another learned potential proposed poses from 208 starts and 24 further moves. DFT took a few steps in 16 trials, and went on to relax 8. The search was for the whole molecule, and didn't look for its reactions, whose products may lie much lower. Starts were put in contact, so a barrier may lie between the gas and a structure here.", "known_errors": "Against 16 measured energies of NH₃ and small organic molecules on Cu, Ag, Au and Pt, r²SCAN+rVV10 failed our check. It missed them by 0.22 eV on average (31% of their mean), always binding too strongly, and changes between like cases by 0.22 eV (42%). The other methods' errors in the energies were 11% in rev-vdW-DF2, 34% in vdW-DF2 and 55% in RPBE (4 cases). None of those adsorbates had Br. Against the RPA on its own structures, on Cu, Ru, Mo and TiN, r²SCAN+rVV10 bound molecules more strongly by 0.42 eV on average (44%, in 38 cases), and atoms and radicals by 0.45 eV (12%, in 17). rev-vdW-DF2 did so by 21% and 13%. In 70 random cases, two searches that were at least as thorough as this one differed by over 0.05 eV in five (by up to 1.2 eV, or about 50%), and in a sixth only one of them found a minimum with the molecule whole. So a lower structure is missed in a few per cent or more. In 25 cases, 1.3 to 2 times the area moved the energy by 0.02 eV on average (1%), and 0.19 at most. On ten metallic faces two more held layers moved CO's and O's energies by 0.06 eV on average (2%), and by 0.13 at most.", "adsorption_energy_eV": {"r²SCAN+rVV10": -0.82, "rev-vdW-DF2": -0.7, "vdW-DF2": -0.35, "RPBE": -0.15}, "agreement": "The 4 functionals agree on the sign. They span 0.67 eV, or 82% of r²SCAN+rVV10's value.", "lower_product_from_another_start": {"about": "So in r²SCAN+rVV10 the whole adsorbate is at best metastable. The barrier to this wasn't calculated and may be high, and other products may lie lower.", "binding": "It is split into Br (bonded to the surface's Ru) and H (bonded to the surface's Ru). Within the adsorbate 1 Br–H bond opened.", "energy_from_the_same_zero_eV": {"r²SCAN+rVV10": -2.88, "rev-vdW-DF2": -2.63, "vdW-DF2": -2.13, "RPBE": -2.04}}, "in_r²SCAN+rVV10": {"geometry": {"about": "A bond here is a distance within 0.4 Å of the sum of two covalent radii, or 0.3 Å with H.", "binding": "Its Br is bonded to 2 Ru of the surface.", "bonds_to_the_surface": {"adsorbate Br to surface Ru": {"ang": [2.68, 2.68], "bond_index_ICOBI": [0.2, 0.2]}}, "height_of_its_lowest_Br_over_the_outermost_Ru_ang": 2.32, "its_most_changed_bonds_free_and_adsorbed_ang": {"Br–H": [[1.418, 1.452]]}, "largest_move_in_the_slab_but_for_H_ang": {"Ru": 0.04}, "shortest_distance_to_its_periodic_images_ang": 8.9}, "parts_of_the_energy_eV": {"straining_the_slab": 0.02, "straining_the_adsorbate": 0.01, "joining_the_two_in_those_shapes": -0.85}, "rVV10's_term_within_the_whole_eV": -0.25, "bader_charges_e": {"net_on_the_adsorbate's_atoms": 0.07, "at_its_closest_bonds_before_and_after": {"adsorbate Br": [-0.13, -0.09], "surface Ru": [-0.06, -0.01]}}, "dipole_of_the_free_adsorbate_debye": 0.83, "work_function_clean_and_covered_eV": [4.83, 4.19], "d_band_centre_of_the_clean_site_from_the_fermi_level_eV": {"Ru": -1.62}, "vibrations": {"about": "Harmonic and unscaled. The slab is fixed but for atoms bonded to the adsorbate (unless 6.5 or more times as heavy as their partner), so some modes are partly the slab's. The zero-point change is with all of it fixed. The adsorbed list has only modes with over 12% of their kinetic energy on the adsorbate. Modes against the surface are rough, and those under 100 cm⁻¹ aren't listed.", "free_per_cm": [2640], "adsorbed_per_cm": [2275, 353, 350], "change_of_zero_point_energy_on_adsorption_eV": 0.03}, "structure": {"about": "In Å, from the slab's nearest atom, with z along the outward normal.", "cell_ang": [[10.788, 0.0, 0.0], [-5.394, 8.504, 0.0], [0.0, 0.0, 25.0]], "adsorbate": ["Br -1.34 0.05 2.32", "H -1.34 1.48 2.58"], "nearest_atoms_of_the_slab": ["Ru 0.00 0.00 0.00", "Ru -2.68 0.00 0.00", "Ru -1.34 2.15 -0.69", "Ru -1.34 -2.15 -0.68", "Ru 0.00 4.25 0.01", "Ru -2.69 4.25 0.01", "Ru 1.36 2.13 -0.67", "Ru -4.04 2.13 -0.67", "Ru -1.34 0.00 -2.21", "Ru 1.36 -2.13 -0.67"]}}, "as_the_other_functionals_relaxed_it": {"rev-vdW-DF2": {"lattice_longer_by_percent": 0.5, "bond_from_its_Br_to_Ru_ang": 2.68}, "vdW-DF2": {"lattice_longer_by_percent": 3.6, "bond_from_its_Br_to_Ru_ang": 3.06}, "RPBE": {"lattice_longer_by_percent": 1.4, "bond_from_its_Br_to_Ru_ang": 2.8}}, "orbital_levels_from_the_vacuum_eV": {"about": "An empty level within 1.2 eV of the vacuum is left out.", "r²SCAN+rVV10": {"free_adsorbate": {"highest_filled": -7.74}}}, "runs_below": "They are those on the slab with its adsorbate, and any that ran out of memory. The references' had like inputs, and are left out with their warnings. The first steps were stopped after six on purpose, which the DFT code can call a failure.", "run_times": ["relaxations with a learned potential, and not DFT (66 atoms): 14 s on one shared H100.", "search for poses with the learned potential PET-MAD-S 1.6.0 and D3 (66 atoms): 369 s on 16 vCPUs (AMD EPYC).", "r²SCAN+rVV10 first steps from several poses in the DFT code, 5 runs (66 atoms): 535 to 1,883 s each on 8 vCPUs (AMD EPYC, Intel Xeon).", "r²SCAN+rVV10 relaxation, 7 runs (66 atoms): 452 to 2,447 s each on 8 vCPUs (AMD EPYC, Intel Xeon).", "r²SCAN+rVV10 forces at displaced structures, for vibrations, in the DFT code (66 atoms): 2,422 s on 8 vCPUs (AMD EPYC).", "r²SCAN+rVV10 single point, 2 runs (66 atoms): 540 to 709 s each on 8 vCPUs (AMD EPYC, Intel Xeon).", "rev-vdW-DF2 relaxation, 2 runs (66 atoms): 127 to 157 s each on 8 vCPUs (AMD EPYC).", "rev-vdW-DF2 single point, 2 runs (66 atoms): 88 to 173 s each on 8 vCPUs (Intel Xeon).", "vdW-DF2 relaxation, 2 runs (66 atoms): 541 to 964 s each on 8 vCPUs (Intel Xeon).", "vdW-DF2 single point, 2 runs (66 atoms): 85 to 102 s each on 8 vCPUs (AMD EPYC).", "RPBE relaxation, 2 runs (66 atoms): 170 to 353 s each on 8 vCPUs (AMD EPYC, Intel Xeon).", "RPBE single point, 2 runs (66 atoms): 55 to 86 s each on 8 vCPUs (AMD EPYC)."]}